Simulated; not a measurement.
{"material": "TiN on CdTe(110)", "family": "semiconductors under one contact", "design": {"semiconductor": "CdTe", "face": "(110)", "contact": "TiN"}, "name": "TiN on CdTe(110)", "semiconductor": "CdTe", "semiconductor_face": "(110)", "contact": "TiN", "contact_structure": "rock salt", "contact_space_group": "Fm-3m", "spin": "none, so any magnetic order is left out", "terminating_element": null, "segregated_element": null, "method": "Periodic cells of alternating semiconductor and contact, each with two interfaces and its own orientation of the contact, which takes the strain. The learned potential PET-MAD chose each cell's endings and arrangement. Our DFT code then relaxed all but the semiconductor's middle in r²SCAN (PAW, 480 eV). A barrier joins r²SCAN's Fermi level to the bulk's HSE06 band edges through the electrostatic potential in that middle, with spin–orbit coupling in the valence edge. It and the interface energy are means of the cell's two interfaces. The interface energy is against the bulk semiconductor and the strained contact, whose strain energy is the learned potential's, at the chemical potentials given, which are in the middle of any range that is left free, and against the pure element for any added atoms. That with no reservoir has each cell at the potentials that favour it least, of those that the two crystals allow. A relaxation has settled once its forces are under 0.12 eV/Å and the next step promises under 0.03 eV, or once they are under 0.35 eV/Å and two steps have gained under 0.03 eV.", "check_against_measurements": {"summary": "The calculated electron barriers were compared with 84 published values, for cleanly laid metals and a few silicides on 16 semiconductors, and their difference between two semiconductors under one contact was 0.42 eV off (root mean square), or 0.38 eV without two partly finished cases. Diamond, SiC, GaN and ZnO were then set aside, as their barriers had been 0.6 to 1.2 eV off in separate checks of changing the contact, and on the other eleven it was 0.30 eV off, against 0.58 eV for predicting none, with barriers that were 0.16 eV too low on average, and nearly 0.4 eV on ZnS, ZnTe and CdTe. The difference between two contacts on one III–V crystal was worse than predicting none, and so was that between two nitrides or other such compounds on Si or Ge. On Ge, counting a later comparison, six of the seven contacts that were calculated under 0.35 eV measure 0.49 to 0.60. The ordered alloys, InAs, GaSb, AlSb, AlP, BP, BAs, BeTe, CdSe, the polar faces of CdS, compound contacts on any of these but Si and Ge, hole barriers, interface energies and the effect of changing the face are unchecked.", "properties": {"electron barrier": {"bar": "missed, with an error in a change of 0.42 eV, against a bar of 0.40 and 1.50 for predicting no change, once two partly finished cases are counted", "least_change_taken_as_resolved": "0.45 eV"}}, "failed": {"a barrier's change between two contacts on one III–V crystal": "an error in a change of 0.22 eV, against a bar of 0.40 and 0.17 for predicting no change", "a barrier's change between two nitrides or other such compounds on Si or Ge": "an error in a change of 0.36 eV, against a bar of 0.40 and 0.26 for predicting no change"}}, "notes": ["with one cell, the barrier is that of the arrangement found, and another search could give a different one", "every interface is clean and at 0 K; the search lets the outer 3 to 4 Å of each crystal mix, which for a reactive metal can take up most or all of the contact, as that may be only 11 Å thick", "the search is short and can miss the lowest arrangement, and the barriers have no image lowering or band bending", "the k-mesh is shifted to leave out the zone's centre, so states at a band's very edge aren't sampled; a negative barrier means that the Fermi level lies in the band, and its size is rough", "VASP supplied the band edges' small steps from the k-mesh to the true extrema, and the spin–orbit shift"], "electron_barrier_eV": 0.33, "hole_barrier_eV": 0.91, "hse06_band_gap_eV": 1.24, "interface_energy_J_per_m2": 1.54, "interface_energy_with_no_reservoir_J_per_m2": 1.81, "values_are": "means over the cells", "cells_without_a_result": 0, "barrier_standard_error_eV": 0.14, "barrier_standard_error_is": "from the 0.14 eV by which such a contact's cells usually scatter", "chemical_potentials_against_the_elements_eV": {"Cd": -0.57, "Te": -0.57, "Ti": -1.95, "N": -1.95}, "cells": [{"contact_face": "(100)", "contact_strains_percent": [4.0, -2.0], "area_angstrom2": 91.3, "formula": "Cd37N69Te39Ti70", "electron_barrier_eV": 0.33, "hole_barrier_eV": 0.91, "interface_energy_J_per_m2": 1.54, "rough_electron_barriers_at_the_semiconductors_upper_and_lower_faces_from_the_field_in_its_middle_eV": [0.25, 0.42], "k_mesh": [4, 2, 1], "largest_force_eV_per_angstrom": 0.17, "relaxation_settled": true, "thickest_mixed_layer_angstrom": 0.0, "contact_atoms": 139, "contact_atoms_over_3.6_angstrom_from_the_semiconductors": 115, "structure_from_the_learned_potential": {"lattice_angstrom": [[0.0, 6.561, 0.0], [-13.917, 0.0, 0.0], [6.667, 0.864, 46.03]], "species": ["N", "N", "N", "N", "N", "N", "Ti", "N", "Ti", "N", "Ti", "N", "Ti", "Ti", "Ti", "Ti", "N", "Ti", "Ti", "Ti", "Ti", "Ti", "Ti", "Ti", "Ti", "Ti", "N", "N", "Ti", "Ti", "Ti", "Ti", "N", "N", "N", "N", "N", "N", "N", "N", "Te", "Te", "Te", "Cd", "Cd", "Te", "Cd", "Cd", "Cd", "Te", "Te", "Cd", "Te", "Te", "Te", "Cd", "Cd", "Te", "Te", "Te", "Cd", "Cd", "Cd", "Te", "Te", "Te", "Cd", "Cd", "Cd", "Te", "Te", "Te", "Cd", "Cd", "Cd", "Te", "Te", "Te", "Cd", "Cd", "Cd", "Te", "Te", "Te", "Cd", "Cd", "Cd", "Te", "Te", "Te", "Cd", "Cd", "Cd", "Te", "Te", "Te", "Cd", "Cd", "Cd", "Cd", "Cd", "Te", "Te", "Te", "Cd", "Cd", "Cd", "Te", "Te", "Cd", "Te", "Cd", "Cd", "Te", "Te", "Te", "N", "N", "N", "N", "N", "N", "N", "Ti", "N", "N", "Ti", "Ti", "Ti", "Ti", "Ti", "Ti", "Ti", "Ti", "Ti", "Ti", "Ti", "Ti", "Ti", "Ti", "N", "Ti", "N", "Ti", "N", "Ti", "Ti", "N", "N", "N", "N", "N", "N", "N", "Ti", "N", "N", "N", "N", "N", "N", "N", "N", "N", "N", "Ti", "Ti", "Ti", "Ti", "Ti", "Ti", "Ti", "Ti", "Ti", "Ti", "N", "N", "N", "N", "N", "N", "N", "N", "N", "N", "Ti", "Ti", "Ti", "Ti", "Ti", "Ti", "Ti", "Ti", "Ti", "Ti", "N", "N", "N", "N", "N", "N", "N", "N", "N", "N", "Ti", "Ti", "Ti", "Ti", "Ti", "Ti", "Ti", "Ti", "Ti", "Ti"], "cartesian_positions_angstrom": [[-2.664, 5.52, -18.891], [-5.441, 4.218, -18.881], [-13.79, 0.262, -18.885], [-12.396, 4.208, -18.873], [-9.618, 5.518, -18.866], [-4.046, 1.586, -18.877], [-1.957, 0.94, -18.93], [-1.27, 2.894, -18.864], [-3.34, 3.543, -18.916], [-11.018, 1.585, -18.85], [-6.148, 2.238, -18.906], [-6.843, 0.276, -18.846], [-0.577, 4.84, -18.901], [-11.7, 6.19, -18.896], [-4.768, 6.198, -18.9], [-13.11, 2.242, -18.9], [-8.221, 2.899, -18.837], [-10.297, 3.526, -18.878], [-7.534, 4.868, -18.872], [-8.93, 0.946, -18.872], [-13.809, 0.26, -16.913], [-2.665, 5.524, -16.909], [-5.425, 4.216, -16.9], [-9.625, 5.52, -16.895], [-12.404, 4.208, -16.889], [-4.032, 1.591, -16.864], [-1.946, 0.892, -16.863], [-6.068, 2.268, -16.842], [-6.822, 0.286, -16.796], [-11.038, 1.585, -16.785], [-1.265, 2.885, -16.78], [-8.21, 2.895, -16.764], [-3.374, 3.575, -16.787], [-13.128, 2.241, -16.778], [-8.957, 0.914, -16.766], [-11.715, 6.158, -16.761], [-10.31, 3.563, -16.731], [-0.574, 4.861, -16.735], [-4.731, 6.188, -16.731], [-7.523, 4.876, -16.711], [-7.218, 1.802, -14.088], [-2.172, 2.088, -14.052], [-11.583, 1.647, -13.832], [-0.134, 0.462, -13.183], [-9.262, 0.353, -13.017], [-4.684, 5.175, -11.893], [-6.671, 3.26, -11.632], [-2.553, 3.425, -11.577], [-11.618, 3.386, -11.536], [-0.065, 4.916, -11.434], [-9.184, 4.764, -11.36], [-4.648, 6.434, -9.399], [-2.383, 1.656, -9.337], [-11.6, 1.642, -9.273], [-6.922, 1.623, -9.314], [-9.259, 0.026, -9.148], [-0.039, 0.068, -9.15], [-0.033, 4.894, -6.929], [-9.26, 4.882, -6.911], [-4.64, 4.938, -6.982], [-11.607, 3.291, -6.95], [-6.913, 3.251, -6.983], [-2.368, 3.244, -6.983], [-11.598, 1.64, -4.639], [-6.959, 1.64, -4.639], [-2.32, 1.64, -4.639], [-9.278, 0.0, -4.639], [-4.639, 0.0, -4.639], [0.0, 0.0, -4.639], [-9.278, 4.92, -2.32], [-4.639, 4.92, -2.32], [0.0, 4.92, -2.32], [-6.959, 3.28, -2.32], [-2.32, 3.28, -2.32], [-11.598, 3.28, -2.32], [-6.959, 1.64, 0.0], [-2.32, 1.64, 0.0], [-11.598, 1.64, 0.0], [-4.639, 0.0, 0.0], [0.0, 0.0, 0.0], [-9.278, 0.0, 0.0], [-4.639, 4.92, 2.32], [0.0, 4.92, 2.32], [-9.278, 4.92, 2.32], [-2.32, 3.28, 2.32], [-11.598, 3.28, 2.32], [-6.959, 3.28, 2.32], [-2.32, 1.64, 4.639], [-11.598, 1.64, 4.639], [-6.959, 1.64, 4.639], [0.0, 0.0, 4.639], [-9.278, 0.0, 4.639], [-4.639, 0.0, 4.639], [-0.041, 4.881, 6.938], [-9.239, 4.89, 6.911], [-4.637, 4.997, 7.064], [-11.592, 3.32, 6.899], [-6.875, 3.27, 6.948], [-2.404, 3.267, 6.947], [-9.175, 0.091, 9.1], [-0.003, 0.025, 9.163], [-11.598, 1.621, 9.19], [-2.383, 1.575, 9.28], [-6.887, 1.718, 9.333], [-4.732, 6.43, 9.562], [-2.63, 3.516, 11.228], [-11.629, 3.493, 11.28], [-9.205, 4.85, 11.314], [-0.128, 4.951, 11.536], [-6.752, 3.354, 11.712], [-4.621, 5.149, 12.106], [-9.312, 0.448, 12.99], [-13.875, 0.539, 13.252], [-11.529, 1.968, 13.68], [-6.859, 1.354, 13.714], [-2.185, 1.771, 14.64], [-3.672, 4.422, 16.519], [-0.841, 5.695, 16.529], [-10.601, 4.422, 16.545], [-7.842, 5.729, 16.549], [-5.053, 0.495, 16.549], [-13.364, 3.099, 16.553], [-9.225, 1.793, 16.569], [-7.165, 1.14, 16.556], [-6.451, 3.145, 16.59], [-11.989, 0.447, 16.604], [-3.026, 6.309, 16.601], [-11.293, 2.453, 16.616], [-1.469, 3.81, 16.61], [-0.031, 1.076, 16.653], [-4.526, 2.508, 16.65], [-8.515, 3.767, 16.693], [-5.765, 5.114, 16.692], [-9.925, 6.379, 16.713], [-12.669, 5.042, 16.721], [-3.612, 4.393, 18.66], [-0.914, 5.746, 18.669], [-5.024, 0.501, 18.678], [-13.419, 3.074, 18.685], [-9.217, 1.792, 18.698], [-2.967, 6.382, 18.639], [-7.836, 5.754, 18.699], [-1.553, 3.753, 18.646], [-10.594, 4.39, 18.708], [-7.131, 1.14, 18.656], [-6.457, 3.1, 18.716], [-11.991, 0.485, 18.724], [-4.364, 2.461, 18.66], [-0.162, 1.117, 18.669], [-11.308, 2.445, 18.674], [-8.52, 3.766, 18.679], [-9.916, 6.38, 18.684], [-5.736, 5.086, 18.676], [-12.7, 5.058, 18.69], [-2.26, 1.786, 18.757], [-12.004, 0.474, 20.826], [-10.609, 4.413, 20.818], [-9.216, 1.792, 20.816], [-0.87, 5.725, 20.801], [-13.395, 3.099, 20.81], [-5.04, 0.483, 20.805], [-3.649, 4.415, 20.797], [-2.26, 1.789, 20.803], [-7.824, 5.731, 20.814], [-6.431, 3.108, 20.818], [-1.564, 3.76, 20.765], [-0.176, 1.132, 20.77], [-12.696, 5.063, 20.784], [-4.348, 2.45, 20.764], [-2.96, 6.379, 20.761], [-8.524, 3.761, 20.776], [-7.132, 1.137, 20.778], [-5.742, 5.081, 20.776], [-11.304, 2.445, 20.781], [-9.911, 6.383, 20.778], [-12.7, 5.07, 22.915], [-11.306, 2.446, 22.914], [-9.912, 6.383, 22.912], [-1.563, 3.76, 22.913], [-0.174, 1.133, 22.916], [-5.731, 5.074, 22.914], [-4.342, 2.45, 22.912], [-2.952, 6.383, 22.911], [-8.517, 3.761, 22.911], [-7.124, 1.137, 22.912], [-2.26, 1.792, 22.91], [-0.87, 5.726, 22.92], [-13.396, 3.103, 22.918], [-5.039, 0.48, 22.916], [-3.648, 4.417, 22.917], [-9.216, 1.792, 22.913], [-7.819, 5.729, 22.915], [-6.428, 3.105, 22.915], [-12.006, 0.478, 22.92], [-10.613, 4.416, 22.916], [-13.394, 3.105, 25.012], [-12.002, 0.481, 25.015], [-10.608, 4.417, 25.007], [-2.257, 1.793, 25.019], [-0.868, 5.729, 25.024], [-6.429, 3.105, 25.011], [-5.035, 0.48, 25.014], [-3.646, 4.416, 25.021], [-9.213, 1.791, 24.999], [-7.821, 5.728, 25.012], [-2.952, 6.384, 25.065], [-1.566, 3.762, 25.066], [-0.174, 1.135, 25.064], [-5.734, 5.072, 25.059], [-4.342, 2.45, 25.064], [-9.912, 6.382, 25.048], [-8.519, 3.764, 25.048], [-7.122, 1.135, 25.052], [-12.702, 5.078, 25.054], [-11.305, 2.448, 25.05]]}, "structure_relaxed_in_r2scan": {"lattice_angstrom": [[0.0, 6.561, 0.0], [-13.917, 0.0, 0.0], [6.631, 0.889, 46.0]], "species": ["N", "N", "N", "N", "N", "N", "Ti", "N", "Ti", "N", "Ti", "N", "Ti", "Ti", "Ti", "Ti", "N", "Ti", "Ti", "Ti", "Ti", "Ti", "Ti", "Ti", "Ti", "Ti", "N", "N", "Ti", "Ti", "Ti", "Ti", "N", "N", "N", "N", "N", "N", "N", "N", "Te", "Te", "Te", "Cd", "Cd", "Te", "Cd", "Cd", "Cd", "Te", "Te", "Cd", "Te", "Te", "Te", "Cd", "Cd", "Te", "Te", "Te", "Cd", "Cd", "Cd", "Te", "Te", "Te", "Cd", "Cd", "Cd", "Te", "Te", "Te", "Cd", "Cd", "Cd", "Te", "Te", "Te", "Cd", "Cd", "Cd", "Te", "Te", "Te", "Cd", "Cd", "Cd", "Te", "Te", "Te", "Cd", "Cd", "Cd", "Te", "Te", "Te", "Cd", "Cd", "Cd", "Cd", "Cd", "Te", "Te", "Te", "Cd", "Cd", "Cd", "Te", "Te", "Cd", "Te", "Cd", "Cd", "Te", "Te", "Te", "N", "N", "N", "N", "N", "N", "N", "Ti", "N", "N", "Ti", "Ti", "Ti", "Ti", "Ti", "Ti", "Ti", "Ti", "Ti", "Ti", "Ti", "Ti", "Ti", "Ti", "N", "Ti", "N", "Ti", "N", "Ti", "Ti", "N", "N", "N", "N", "N", "N", "N", "Ti", "N", "N", "N", "N", "N", "N", "N", "N", "N", "N", "Ti", "Ti", "Ti", "Ti", "Ti", "Ti", "Ti", "Ti", "Ti", "Ti", "N", "N", "N", "N", "N", "N", "N", "N", "N", "N", "Ti", "Ti", "Ti", "Ti", "Ti", "Ti", "Ti", "Ti", "Ti", "Ti", "N", "N", "N", "N", "N", "N", "N", "N", "N", "N", "Ti", "Ti", "Ti", "Ti", "Ti", "Ti", "Ti", "Ti", "Ti", "Ti"], "cartesian_positions_angstrom": [[-2.64, 5.518, -18.876], [-5.414, 4.213, -18.87], [-13.762, 0.261, -18.879], [-12.369, 4.207, -18.862], [-9.59, 5.516, -18.856], [-4.025, 1.583, -18.868], [-1.926, 0.94, -18.924], [-1.242, 2.898, -18.865], [-3.312, 3.528, -18.91], [-10.986, 1.581, -18.853], [-6.134, 2.236, -18.892], [-6.808, 0.268, -18.844], [-0.558, 4.849, -18.905], [-11.655, 6.188, -18.894], [-4.73, 6.198, -18.898], [-13.097, 2.241, -18.907], [-8.19, 2.895, -18.836], [-10.253, 3.514, -18.881], [-7.516, 4.866, -18.872], [-8.886, 0.941, -18.867], [-13.774, 0.267, -16.902], [-2.636, 5.52, -16.895], [-5.403, 4.214, -16.886], [-9.589, 5.51, -16.878], [-12.396, 4.206, -16.883], [-3.997, 1.585, -16.84], [-1.922, 0.895, -16.882], [-6.051, 2.261, -16.85], [-6.782, 0.275, -16.802], [-11.0, 1.59, -16.802], [-1.259, 2.892, -16.798], [-8.177, 2.887, -16.762], [-3.344, 3.571, -16.812], [-13.096, 2.242, -16.817], [-8.931, 0.908, -16.791], [-11.689, 6.157, -16.777], [-10.287, 3.557, -16.756], [-0.544, 4.867, -16.739], [-4.707, 6.179, -16.753], [-7.495, 4.866, -16.729], [-7.224, 1.797, -14.067], [-2.299, 2.007, -14.064], [-11.661, 1.646, -13.842], [-0.219, 0.451, -13.203], [-9.313, 0.43, -13.01], [-4.696, 5.16, -11.904], [-6.714, 3.271, -11.647], [-2.582, 3.381, -11.598], [-11.642, 3.371, -11.538], [-0.102, 4.892, -11.453], [-9.222, 4.784, -11.404], [-4.673, 6.437, -9.414], [-2.4, 1.651, -9.322], [-11.624, 1.639, -9.262], [-6.945, 1.632, -9.314], [-9.278, 0.021, -9.182], [-0.063, 0.054, -9.178], [-0.038, 4.901, -6.929], [-9.272, 4.895, -6.917], [-4.652, 4.94, -6.984], [-11.614, 3.295, -6.952], [-6.932, 3.257, -6.987], [-2.374, 3.255, -6.985], [-11.598, 1.64, -4.639], [-6.959, 1.64, -4.639], [-2.32, 1.64, -4.639], [-9.278, 0.0, -4.639], [-4.639, 0.0, -4.639], [0.0, 0.0, -4.639], [-9.278, 4.92, -2.32], [-4.639, 4.92, -2.32], [0.0, 4.92, -2.32], [-6.959, 3.28, -2.32], [-2.32, 3.28, -2.32], [-11.598, 3.28, -2.32], [-6.959, 1.64, 0.0], [-2.32, 1.64, 0.0], [-11.598, 1.64, 0.0], [-4.639, 0.0, 0.0], [0.0, 0.0, 0.0], [-9.278, 0.0, 0.0], [-4.639, 4.92, 2.32], [0.0, 4.92, 2.32], [-9.278, 4.92, 2.32], [-2.32, 3.28, 2.32], [-11.598, 3.28, 2.32], [-6.959, 3.28, 2.32], [-2.32, 1.64, 4.639], [-11.598, 1.64, 4.639], [-6.959, 1.64, 4.639], [0.0, 0.0, 4.639], [-9.278, 0.0, 4.639], [-4.639, 0.0, 4.639], [-0.023, 4.893, 6.95], [-9.233, 4.886, 6.911], [-4.618, 4.952, 7.011], [-11.592, 3.309, 6.924], [-6.886, 3.256, 6.971], [-2.357, 3.244, 6.988], [-9.158, 0.033, 9.158], [0.013, 0.011, 9.234], [-11.559, 1.592, 9.183], [-2.352, 1.562, 9.306], [-6.869, 1.669, 9.321], [-4.68, 6.399, 9.485], [-2.474, 3.401, 11.402], [-11.62, 3.408, 11.333], [-9.195, 4.837, 11.395], [-0.056, 4.923, 11.562], [-6.761, 3.303, 11.71], [-4.594, 5.045, 11.95], [-9.18, 0.513, 13.025], [-13.558, -0.128, 13.911], [-11.456, 1.899, 13.709], [-6.674, 1.295, 13.699], [-2.202, 1.793, 14.676], [-3.682, 4.453, 16.551], [-0.939, 5.721, 16.598], [-10.599, 4.462, 16.558], [-7.846, 5.754, 16.559], [-5.048, 0.514, 16.597], [-13.377, 3.124, 16.555], [-9.214, 1.825, 16.602], [-7.141, 1.158, 16.559], [-6.449, 3.166, 16.602], [-11.953, 0.499, 16.634], [-3.058, 6.328, 16.615], [-11.307, 2.484, 16.597], [-1.464, 3.847, 16.6], [0.004, 1.095, 16.576], [-4.521, 2.53, 16.622], [-8.519, 3.792, 16.68], [-5.783, 5.147, 16.69], [-9.934, 6.428, 16.691], [-12.647, 5.071, 16.638], [-3.593, 4.409, 18.687], [-0.912, 5.773, 18.671], [-5.038, 0.533, 18.704], [-13.438, 3.123, 18.699], [-9.2, 1.82, 18.707], [-2.976, 6.414, 18.638], [-7.861, 5.79, 18.708], [-1.557, 3.771, 18.63], [-10.577, 4.406, 18.704], [-7.127, 1.165, 18.657], [-6.488, 3.124, 18.71], [-11.997, 0.518, 18.704], [-4.367, 2.488, 18.633], [-0.163, 1.151, 18.622], [-11.316, 2.478, 18.667], [-8.522, 3.796, 18.667], [-9.929, 6.411, 18.669], [-5.746, 5.107, 18.658], [-12.697, 5.09, 18.643], [-2.249, 1.808, 18.781], [-12.002, 0.5, 20.807], [-10.612, 4.44, 20.803], [-9.225, 1.818, 20.807], [-0.874, 5.753, 20.788], [-13.4, 3.127, 20.792], [-5.046, 0.507, 20.803], [-3.657, 4.439, 20.792], [-2.262, 1.814, 20.782], [-7.838, 5.757, 20.812], [-6.445, 3.137, 20.807], [-1.554, 3.783, 20.76], [-0.149, 1.151, 20.772], [-12.692, 5.087, 20.788], [-4.372, 2.478, 20.762], [-2.974, 6.41, 20.773], [-8.534, 3.781, 20.77], [-7.118, 1.163, 20.785], [-5.758, 5.108, 20.774], [-11.326, 2.475, 20.781], [-9.922, 6.416, 20.779], [-12.711, 5.095, 22.902], [-11.32, 2.472, 22.896], [-9.922, 6.408, 22.896], [-1.565, 3.787, 22.9], [-0.177, 1.154, 22.901], [-5.738, 5.098, 22.901], [-4.351, 2.476, 22.898], [-2.96, 6.404, 22.905], [-8.521, 3.787, 22.893], [-7.13, 1.157, 22.901], [-2.269, 1.816, 22.87], [-0.89, 5.756, 22.888], [-13.407, 3.124, 22.884], [-5.026, 0.499, 22.89], [-3.636, 4.437, 22.89], [-9.228, 1.815, 22.898], [-7.834, 5.753, 22.902], [-6.43, 3.13, 22.895], [-12.006, 0.502, 22.893], [-10.62, 4.444, 22.899], [-13.408, 3.129, 24.992], [-12.006, 0.501, 24.989], [-10.612, 4.44, 24.987], [-2.261, 1.813, 24.995], [-0.878, 5.752, 24.997], [-6.436, 3.128, 24.986], [-5.038, 0.501, 24.992], [-3.649, 4.44, 24.994], [-9.224, 1.815, 24.98], [-7.834, 5.751, 24.986], [-2.958, 6.411, 25.029], [-1.563, 3.776, 25.03], [-0.164, 1.155, 25.037], [-5.739, 5.092, 25.026], [-4.353, 2.476, 25.038], [-9.93, 6.409, 25.011], [-8.526, 3.78, 25.013], [-7.113, 1.155, 25.018], [-12.714, 5.096, 25.015], [-11.328, 2.477, 25.012]]}}], "notes_on_the_results": {"notes": ["the search could add or remove atoms at the chemical potentials given, as if from a reservoir, and the interface energy includes what that gained; had the two crystals been their only source, with pure elements left over, the same cells would give 1.81 J/m², or less if those elements reacted in turn", "the calculated gap is 0.2 to 0.4 eV narrower than the measured one"]}, "run_times": ["structure search with the learned potential PET-MAD, 4 runs (191 to 215 atoms): 1,045 to 1,410 s each on 16 vCPUs (AMD EPYC).", "r²SCAN relaxation in our DFT code (215 atoms): 878 s on 60 vCPUs (Intel Xeon).", "r²SCAN single point in our DFT code (215 atoms): 789 s on 60 vCPUs (Intel Xeon)."]}